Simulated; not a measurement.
{"step": "CH2CH* + O* → C2H2* + OH*", "face": "Cu(111)", "about": "Part of a network of reactions for the thermal atomic layer deposition of Cu on itself. The slab was cut from the crystal at rev-vdW-DF2's lattice (a = 3.608 Å), and is 6.2 Å thick, with its lowest 50% of atoms held. In rev-vdW-DF2's tests of this slab with Cl, CO and an adatom, a finer k-mesh than the energies' moved an energy of adsorption by up to 0.02 eV (1.4%), a wider cell (where the site was the same) by 0.03 eV (2.2%), and more held layers by 0.04 eV (3.0%), where the percentages are of those energies' mean size.", "method": "Plane-wave PAW DFT in our DFT code. rev-vdW-DF2 made the structures and vibrations, from starts that learned potentials proposed, and r²SCAN+rVV10, optB88-vdW and RPBE are single points on those structures. optB88-vdW is close kin to rev-vdW-DF2, so their agreement shows little, and RPBE has no dispersion, so it binds large fragments too weakly. A star marks what is adsorbed. Each fragment is alone in its cell on a clean face, where a film that grows is crowded and rough. Energies are electronic, with no zero-point energy unless they say so. The slab is Cu64, with its lowest 32 atoms held, in a cell of 0.90 nm² by 22.5 Å, with a dipole correction. Its k-mesh is 2×2 shifted for structures and 4×4 shifted for energies, which are extrapolated from a Gaussian smearing of 0.2 eV. Each energy had a search for lower electronic states. rev-vdW-DF2's also tested for a magnet, and the other methods have spin only where it found one. Wavenumbers are with the slab held still, so by the reduced mass the stretch of a bond to one of its atoms is too low, by up to about half where that atom is much the lighter. Reactants and products are each at their lowest found, and apart, from runs that aren't among those timed here. Atoms count as bonded within 1.22 times the sum of their covalent radii plus 0.1 Å, and hollows of different stacking aren't told apart.", "search": "The learned potential PET-MAD began 18 scans and 40 guesses with the bonds half made, and refined the lowest, which it also tried at 24 other places. Another learned potential climbed from 32 copies of the lowest tops. DFT tried 3 of the lowest paths, and a lower one may exist. Moves between sites and conformers are taken to be faster than the step. One calculator jumped between all these structures, which is the likely cause of any warning on its trajectory's energy.", "known_errors": ["Against 15 barriers of small molecules on Ru, Rh, Ir and NiAl, derived from measurements (three are those of functionals that match molecular beams, one of them RPBE), the mean absolute error was 0.41 eV (46% of the mean size) in rev-vdW-DF2, 0.50 (55%) in r²SCAN+rVV10, 0.35 (39%) in optB88-vdW and 0.16 (18%) in RPBE. On average rev-vdW-DF2 put the 7 from the gas 0.56 eV (77%) too low, the 5 splittings on the surface 0.29 eV (31%) too low and the 3 recombinations 0.28 eV (22%) too high. In rev-vdW-DF2, 29 differences between them of over 0.2 eV (0.87 on average) were 58% off, and 86% had the right sign. So rev-vdW-DF2 missed our pass mark (0.2 eV and 25%, with differences under 50% off and 85% right in sign). RPBE met it. Trends between faces are barely tested. No measured case had a halogen, a precursor or a large ligand, or was on Mo or a silicide.", "A random 162 steps were searched again on PET-MAD alone, about three times as hard and from another seed. In rev-vdW-DF2 its top was over 0.1 eV lower (about 14% of a typical barrier) in 24, and that much higher in 11. Only 10 of the lower ones were converged saddles that lead to the products, and those were at most 0.5 eV lower.", "As a test of the program alone, VASP made r²SCAN+rVV10 single points on the same structures for 1099 steps of smaller fragments without spin. Its barriers differed from our DFT code's by a mean 0.004 eV (0.6% of their mean size), and by at most 0.03."], "outcome": "The top is a saddle that was converged on DFT's forces, with a negative curvature along its mode. DFT relaxations from its two sides gave the structures before and after it. Those could stop at 0.05 eV/Å, so either may be a shelf and no true minimum.", "top_above_the_reactants_eV": {"rev-vdW-DF2": 0.85, "r²SCAN+rVV10": 0.92, "optB88-vdW": 0.92, "RPBE": 0.91, "range": "0.07 eV, 8% of their mean size (0.07 eV without RPBE)"}, "reaction_energy_eV": {"rev-vdW-DF2": -0.54, "r²SCAN+rVV10": -0.66, "optB88-vdW": -0.45, "RPBE": -0.43, "range": "0.23 eV, 44% of their mean size (0.21 eV without RPBE)", "signs": "agree"}, "rates": {"about": "By transition-state theory, at kT/h over the highest in free energy of the top and the two sides, with no tunnelling, diffusion or count of equivalent paths. Where two fragments meet, a constant is per site, and is to be multiplied by both coverages. The adsorbate's atoms vibrate harmonically on a rigid slab, with imaginary modes and those under 50 cm⁻¹ raised to that, which understates the entropy of what is loosely bound.", "°C": [200, 300, 400], "forward": {"rev-vdW-DF2_zero_point_change_to_the_top_eV": -0.15, "rev-vdW-DF2_prefactor_over_the_top_at_300_°C_per_s": "4.1e+12", "log10_rate_constant_per_s": {"rev-vdW-DF2": [5.1, 6.4, 7.4], "r²SCAN+rVV10": [4.3, 5.8, 6.9], "optB88-vdW": [4.4, 5.9, 6.9], "RPBE": [4.5, 5.9, 7.0], "range": [0.8, 0.6, 0.5], "range_without_RPBE": [0.8, 0.6, 0.5]}}, "backward": {"rev-vdW-DF2_zero_point_change_to_the_top_eV": -0.12, "rev-vdW-DF2_prefactor_over_the_top_at_300_°C_per_s": "6.9e+12", "log10_rate_constant_per_s": {"rev-vdW-DF2": [-0.7, 1.7, 3.4], "r²SCAN+rVV10": [-2.7, 0.0, 1.9], "optB88-vdW": [-0.5, 1.9, 3.5], "RPBE": [-0.1, 2.2, 3.8], "range": [2.6, 2.2, 1.9], "range_without_RPBE": [2.2, 1.9, 1.6]}}}, "in_rev-vdW-DF2": {"apart": {"CH2CH*": "C to 3 Cu; C to 1 Cu", "O*": "O to 3 Cu", "C2H2*": "C to 3 Cu (×2)", "OH*": "O to 3 Cu"}, "along_the_path": {"before": {"eV_against_the_top_on_the_structures_mesh": -0.87, "parting_C3–H4_Å": 1.09, "forming_H4–O6_Å": 2.57, "bonded": "C to 3 Cu; C to 1 Cu; O to 3 Cu"}, "top": {"eV_against_the_top_on_the_structures_mesh": 0.0, "parting_C3–H4_Å": 1.35, "forming_H4–O6_Å": 1.31, "bonded": "C to 2 Cu (×2); H to 1 Cu; O to 3 Cu"}, "after": {"eV_against_the_top_on_the_structures_mesh": -1.29, "parting_C3–H4_Å": 4.08, "forming_H4–O6_Å": 0.97, "bonded": "C to 3 Cu (×2); O to 3 Cu"}}, "at_the_top": {"bonds_to_the_slab_Å": {"C1–Cu(s)": [1.97, 2.11], "C3–Cu(s)": [2.18, 2.25], "H4–Cu(s)": [1.85], "O6–Cu(s)": [1.9, 1.93, 2.19]}, "own_bonds_Å": {"C1–H2": 1.1, "C1–C3": 1.38, "C3–H4": 1.35, "C3–H5": 1.1}, "bader_charge_e": -1.22, "bader_charges_e": {"C1": -0.34, "H2": 0.05, "C3": -0.34, "H4": 0.37, "H5": 0.05, "O6": -0.99}, "work_function_eV": {"clean": 5.02, "with_it": 4.85}, "d_band_centre_of_the_bonded_atoms_when_clean_eV": -2.44, "largest_move_of_a_slab_atom_Å": 0.16, "wavenumbers_cm-1": "1428i 124 196 252 296 359 389 448 569 668 863 942 1118 1141 1239 1373 2963 2988", "structure_Å": "C1 0.00 0.00 1.60; H2 0.75 -0.28 2.35; C3 -0.86 1.06 1.83; H4 -2.18 0.78 1.70; H5 -0.72 1.73 2.69; O6 -3.39 0.45 1.32; Cu(s) -0.67 -1.01 0.05; Cu(s) 0.54 1.37 0.10; Cu(s) -1.97 1.48 0.00; Cu(s) -4.59 1.37 0.12; Cu(s) -3.28 -0.98 0.07"}}, "run_times": ["a search for a fragment's poses with the learned potential PET-MAD (69 atoms): 173 s on 16 vCPUs (AMD EPYC).", "a search for a step's saddles with the learned potential PET-MAD (70 atoms): 1,134 s on 16 vCPUs (Intel Xeon).", "rev-vdW-DF2 search for a saddle and its ends in our DFT code, with the learned potential PET-MAD choosing the steps (70 atoms): 831 s on 16 vCPUs (AMD EPYC).", "rev-vdW-DF2 relaxation of a slab in our DFT code (64 atoms): 33 s on 16 vCPUs (AMD EPYC).", "rev-vdW-DF2 single point on a slab in our DFT code, with a search for lower electronic states, 3 runs (64 to 70 atoms): 61 to 796 s each on 16 vCPUs (AMD EPYC, Intel Xeon).", "r²SCAN+rVV10 single point on a slab in our DFT code, with a search for lower electronic states, 2 runs (64 to 70 atoms): 156 to 238 s each on 16 vCPUs (AMD EPYC).", "optB88-vdW single point on a slab in our DFT code, with a search for lower electronic states, 2 runs (64 to 70 atoms): 51 to 119 s each on 16 vCPUs (AMD EPYC, Intel Xeon).", "RPBE single point on a slab in our DFT code, with a search for lower electronic states, 2 runs (64 to 70 atoms): 42 to 66 s each on 16 vCPUs (AMD EPYC).", "searches for saddles and their ends with a learned potential, and not DFT (70 atoms): 13 s on one shared H100.", "rev-vdW-DF2 force constants of an adsorbate by finite differences in our DFT code (70 atoms): 1,154 s on 16 vCPUs (Intel Xeon)."]}